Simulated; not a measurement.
{"material": "amorphous SiO₂/largely crystalline HfO₂ with an oxide layer of 50% C and 50% Gd", "family": "dipole layers between amorphous silica and largely crystalline hafnia", "design": {"dopant": "Gd", "codopant": "C", "share": 50}, "added_cations_1e14_per_cm2": {"C": 3.63, "Gd": 3.63}, "method": "Learned potentials made this structure. NEP89 quenched the two films, and PET-MAD relaxed them, and then, with every mass set to 25 u, melted the middle of the stack at 5000 K, held it at 3200 K for 4.5 ps, cooled it to 1400 K in 9 ps and then to 100 K, and relaxed it. r²SCAN in VASP at 420 eV (PAW, Γ point, dipole correction) then relaxed it for up to 12 steps, towards 0.12 eV/Å. Atoms tagged 0 stayed where the potentials put them, and those tagged 2 moved as one body. A threshold shift is the vacuum step of a blank, which is the same stack with a layer of HfO₂, less this stack's. The learned potential is poor for open 4f shells, so it melted Y in place of Gd, and only the DFT relaxation tells the two apart. There Gd is trivalent, with its 4f electrons held in the core, so their levels are left out of the gap. In trials with C alone, no chain of bonds joined the silica to the hafnia in 12 of 16 cells. The shift of such a cell is that of two separate faces with the oxide between them, and not of a bonded gate stack. About half of the carbon was free CO₂. Our DFT code has no PAW file of Eu, Gd or Yb with 4f in the core, so VASP calculated these cells. The undoped ones are our DFT code's.", "check_against_measurements": "This method missed its check: for six elements, differences between mean shifts were 0.32 V off, where 0.25 was allowed and predicting no change gives 0.44. That supports a large change's direction, and not its size. The other quantities are unchecked. No measured shift was compared for C. Measured with Gd alone, in other stacks: about −0.35 V from a cap of unknown dose, though +0.11 V without the gate's silicon overlayer (Caraveo-Frescas et al., Applied Physics Letters, 2012).", "limits": "There is no silicon channel, gate metal or fixed charge, and the layer was put at the interface by hand. The potentials have no explicit long-range electrostatics. PET-MAD's energies favour large dipoles more than r²SCAN's do, so it probably exaggerates differences between layers. The slab's free faces can set its gap. The melt's height is fixed by an assumed volume for each oxide, which the added thickness mostly repeats.", "note": "This is one small glass. Its step scatters from glass to glass by 0.6 to 1.2 V, depending on the layer, so only the mean of many is a prediction. A state's shares are of its weight inside VASP's PAW spheres, and another division would give other shares.", "zero_of_the_shifts": "The blank only adds HfO₂ to HfO₂, which should shift nothing, yet its vacuum step lies 0.26 ± 0.05 V from that of the stack with no layer, for an unknown cause. So the zero of these shifts is unsure by about that much, and those from the blank were mostly more negative than the measured ones.", "threshold_shift_of_all_cells_V": {"mean": -0.53, "standard_error": 0.09, "cells": 125, "mean_from_the_stack_with_no_layer": -0.276}, "r2SCAN": {"vacuum_step_hafnia_less_silica_eV": -0.98, "slab_gap_eV": 4.045, "highest_filled_state_shares": {"O": 0.91, "Si": 0.0, "Hf": 0.07, "C": 0.0, "Gd": 0.02}, "lowest_empty_state_shares": {"O": 0.14, "Si": 0.0, "Hf": 0.86, "C": 0.0, "Gd": 0.0}, "threshold_shift_V": -0.881, "largest_force_left_eV_per_angstrom": 0.297, "dopants": {"C": {"effective_coordination_number": 2.45, "oxygen_bond_angstrom": 1.225, "share_of_its_oxygens_on_Si": 0.2, "share_of_its_oxygens_on_Hf": 0.1}, "Gd": {"effective_coordination_number": 5.14, "oxygen_bond_angstrom": 2.29, "share_of_its_oxygens_on_Si": 0.29, "share_of_its_oxygens_on_Hf": 0.53}}, "Si_O_Si_bridges": 43, "oxygens_on_one_Si": 10, "O_O_bonds": 0}, "structure_from_the_learned_potentials": {"cell_angstrom": [10.5, 10.5, 30.0], "elements": "O O O O Si O Si O O O O O Si O O Si Si Si O Si Si O O O Si O Si O O Si O O O Si O O O O O Si Si O O Si O O O O O Si Si O O O O O O Si Si O Si O O O Si Si O O Si O O Si O Hf Hf O O O O O O O O O O O O Hf O O Hf Hf O O O Hf Hf O O Hf O Hf Hf O Hf Hf Hf Hf O O Hf O Hf O O O O O O O O O O Hf O O O O Hf Hf Hf Hf O O O O Hf O Hf O O Hf O O O C O Gd Gd O O Gd O O C C O O C O O O Gd O O O", "tags": "0100111100100001010001101111000100100000111011001000101111110001101011012121122222111221122212221112111211211122221211112111212221121222222121111111111111111111111111", "positions_angstrom": [[7.958, 3.794, 7.754], [6.156, 8.508, 10.104], [5.118, 6.359, 5.454], [9.864, 5.05, 6.203], [2.872, 9.717, 9.686], [0.837, 2.887, 9.872], [3.68, 5.276, 10.606], [6.571, 9.827, 12.404], [9.252, 0.925, 7.906], [0.346, 1.408, 5.772], [5.101, 6.094, 10.354], [6.62, 9.999, 7.768], [1.799, 3.466, 8.717], [5.679, 4.941, 7.543], [5.818, 0.955, 5.595], [3.677, 2.699, 17.363], [1.825, 1.175, 6.45], [7.044, 8.517, 13.289], [1.164, 7.209, 6.661], [4.845, 2.131, 6.146], [5.746, 4.946, 5.91], [6.544, 3.543, 9.83], [6.463, 1.866, 11.894], [1.703, 10.051, 6.456], [0.89, 1.414, 10.555], [6.331, 7.285, 12.412], [6.399, 7.066, 10.798], [5.022, 3.885, 13.937], [5.318, 7.782, 7.784], [0.31, 5.913, 7.235], [3.46, 8.271, 6.109], [2.419, 6.198, 11.027], [8.858, 8.914, 8.935], [5.643, 9.071, 8.717], [2.665, 8.732, 10.938], [2.117, 8.838, 8.534], [7.311, 4.863, 5.445], [4.976, 3.59, 5.394], [1.847, 2.175, 7.738], [2.095, 8.552, 6.936], [9.301, 7.433, 9.545], [9.091, 10.442, 15.759], [7.738, 0.449, 10.159], [9.296, 1.217, 6.276], [9.667, 4.142, 20.845], [3.165, 4.137, 9.511], [4.357, 10.012, 9.035], [9.771, 6.56, 8.26], [7.946, 6.731, 10.248], [6.4, 3.652, 8.227], [5.002, 7.804, 6.184], [8.697, 2.614, 5.7], [0.135, 7.538, 10.472], [8.28, 0.032, 5.726], [10.308, 0.303, 10.111], [8.756, 0.738, 12.609], [1.119, 7.952, 12.838], [8.996, 0.003, 9.217], [7.376, 0.512, 11.747], [7.666, 0.567, 20.542], [6.719, 10.214, 6.131], [3.318, 1.574, 5.872], [5.481, 2.404, 7.656], [8.665, 3.2, 11.642], [9.525, 2.207, 12.7], [8.514, 4.124, 6.258], [2.303, 0.68, 10.186], [6.064, 8.851, 5.506], [7.076, 3.255, 11.317], [8.612, 8.29, 13.231], [1.253, 4.799, 7.967], [1.54, 7.588, 11.359], [6.244, 2.378, 22.782], [8.971, 9.454, 20.334], [7.709, 2.376, 24.175], [5.03, 9.384, 18.908], [1.703, 3.197, 20.296], [0.991, 5.878, 22.786], [0.992, 9.383, 22.782], [0.994, 2.382, 22.792], [8.967, 9.392, 22.585], [3.755, 7.632, 24.541], [4.861, 6.153, 18.881], [1.944, 5.628, 19.403], [4.664, 4.19, 20.721], [6.561, 4.124, 24.604], [3.718, 9.393, 22.586], [7.532, 9.557, 16.463], [7.027, 2.668, 19.425], [3.754, 4.13, 24.552], [5.131, 7.627, 23.076], [7.714, 5.875, 24.174], [6.327, 4.418, 12.237], [1.316, 7.631, 24.594], [8.97, 2.379, 22.593], [5.125, 0.629, 23.074], [5.788, 4.195, 18.987], [7.669, 7.742, 20.461], [10.269, 9.115, 18.898], [10.375, 0.631, 23.077], [4.99, 0.66, 20.928], [6.305, 7.698, 18.986], [3.758, 9.462, 20.496], [6.567, 7.626, 24.6], [3.59, 6.094, 20.423], [6.246, 0.682, 19.111], [7.714, 9.38, 24.171], [3.227, 2.122, 20.553], [10.108, 0.627, 20.987], [2.424, 0.374, 20.299], [2.464, 5.878, 24.171], [6.241, 9.378, 22.786], [2.462, 2.38, 24.18], [9.001, 4.13, 24.548], [4.872, 3.884, 17.2], [1.31, 0.628, 24.604], [7.223, 7.515, 17.223], [1.269, 7.237, 17.206], [9.921, 5.98, 18.836], [10.301, 4.278, 16.868], [9.001, 0.628, 24.55], [10.174, 7.535, 20.963], [9.936, 7.468, 15.916], [8.798, 5.99, 20.504], [6.558, 0.629, 24.6], [4.359, 2.095, 18.8], [3.752, 0.631, 24.548], [1.313, 4.132, 24.606], [10.379, 7.631, 23.073], [8.946, 2.198, 20.411], [0.847, 7.498, 19.163], [10.378, 4.128, 23.08], [7.343, 5.471, 19.133], [8.968, 5.881, 22.588], [9.006, 7.632, 24.542], [3.721, 5.876, 22.588], [2.463, 9.383, 24.17], [3.719, 2.383, 22.594], [5.126, 4.125, 23.08], [7.546, 9.59, 18.628], [6.242, 5.874, 22.789], [0.727, 4.05, 18.705], [7.626, 3.762, 16.403], [9.865, 2.412, 18.672], [1.529, 0.684, 14.41], [3.699, 8.107, 14.109], [1.213, 8.774, 15.644], [10.298, 9.242, 14.007], [5.917, 2.631, 15.628], [4.065, 4.401, 12.022], [3.727, 9.241, 13.875], [9.363, 2.391, 16.367], [3.976, 1.79, 16.108], [0.511, 1.826, 12.093], [0.647, 7.84, 16.247], [5.114, 4.232, 12.765], [3.71, 6.971, 14.33], [6.634, 0.86, 16.972], [2.45, 1.14, 13.857], [9.533, 2.704, 14.192], [4.933, 7.646, 20.982], [2.488, 7.92, 20.248], [8.673, 5.714, 16.923], [2.206, 3.208, 17.631], [6.598, 8.839, 14.819], [3.332, 1.601, 13.278]]}, "structure_after_r2SCAN": {"cell_angstrom": [10.5, 10.5, 30.0], "elements": "O O O O Si O Si O O O O O Si O O Si Si Si O Si Si O O O Si O Si O O Si O O O Si O O O O O Si Si O O Si O O O O O Si Si O O O O O O Si Si O Si O O O Si Si O O Si O O Si O Hf Hf O O O O O O O O O O O O Hf O O Hf Hf O O O Hf Hf O O Hf O Hf Hf O Hf Hf Hf Hf O O Hf O Hf O O O O O O O O O O Hf O O O O Hf Hf Hf Hf O O O O Hf O Hf O O Hf O O O C O Gd Gd O O Gd O O C C O O C O O O Gd O O O", "tags": "0100111100100001010001101111000100100000111011001000101111110001101011012121122222111221122212221112111211211122221211112111212221121222222121111111111111111111111111", "positions_angstrom": [[7.958, 3.794, 7.754], [6.149, 8.459, 10.086], [5.118, 6.359, 5.454], [9.864, 5.05, 6.203], [2.868, 9.712, 9.702], [0.866, 2.904, 9.913], [3.736, 5.193, 10.496], [6.528, 9.729, 12.431], [9.252, 0.925, 7.906], [0.346, 1.408, 5.772], [5.159, 5.985, 10.234], [6.62, 9.999, 7.768], [1.799, 3.466, 8.717], [5.679, 4.941, 7.543], [5.818, 0.955, 5.595], [3.852, 1.908, 17.075], [1.825, 1.175, 6.45], [7.118, 8.347, 13.137], [1.164, 7.209, 6.661], [4.845, 2.131, 6.146], [5.746, 4.946, 5.91], [6.546, 3.485, 9.827], [6.437, 1.764, 11.884], [1.703, 10.051, 6.456], [0.862, 1.425, 10.591], [6.346, 7.14, 12.307], [6.413, 6.98, 10.698], [4.896, 3.489, 13.785], [5.318, 7.782, 7.784], [0.31, 5.913, 7.235], [3.46, 8.271, 6.109], [2.477, 6.152, 10.766], [8.858, 8.914, 8.935], [5.643, 9.071, 8.717], [2.626, 8.722, 10.95], [2.117, 8.838, 8.534], [7.311, 4.863, 5.445], [4.976, 3.59, 5.394], [1.847, 2.175, 7.738], [2.095, 8.552, 6.936], [9.308, 7.434, 9.534], [9.346, 9.918, 15.621], [7.662, 0.388, 10.107], [9.296, 1.217, 6.276], [9.925, 3.425, 20.534], [3.225, 4.045, 9.42], [4.357, 10.012, 9.035], [9.771, 6.56, 8.26], [7.957, 6.681, 10.162], [6.4, 3.652, 8.227], [5.002, 7.804, 6.184], [8.697, 2.614, 5.7], [0.151, 7.549, 10.448], [8.28, 0.032, 5.726], [10.271, 0.339, 10.112], [8.741, 0.58, 12.483], [1.284, 7.509, 12.805], [8.973, 0.003, 9.212], [7.324, 0.392, 11.7], [7.894, -0.15, 20.326], [6.719, 10.214, 6.131], [3.318, 1.574, 5.872], [5.481, 2.404, 7.656], [8.638, 3.099, 11.651], [9.436, 2.06, 12.711], [8.514, 4.124, 6.258], [2.267, 0.663, 10.203], [6.064, 8.851, 5.506], [7.055, 3.164, 11.316], [8.679, 8.228, 12.863], [1.253, 4.799, 7.967], [1.595, 7.46, 11.264], [6.52, 1.64, 22.456], [9.232, 8.756, 20.043], [7.985, 1.637, 23.849], [5.294, 8.693, 18.639], [2.015, 2.574, 20.086], [1.267, 5.14, 22.459], [1.267, 8.644, 22.456], [1.27, 1.643, 22.466], [9.243, 8.653, 22.258], [4.031, 6.894, 24.215], [5.167, 5.441, 18.493], [2.238, 4.91, 18.978], [4.944, 3.449, 20.268], [6.837, 3.385, 24.278], [3.994, 8.654, 22.26], [7.832, 8.932, 16.326], [7.278, 1.973, 19.193], [4.029, 3.392, 24.226], [5.407, 6.888, 22.749], [7.989, 5.137, 23.848], [6.268, 4.298, 12.24], [1.592, 6.892, 24.268], [9.245, 1.641, 22.267], [5.401, -0.11, 22.748], [6.18, 3.511, 18.41], [7.956, 7.06, 20.19], [10.456, 8.334, 18.549], [10.651, -0.107, 22.751], [5.242, -0.054, 20.635], [6.541, 7.002, 18.763], [3.969, 8.745, 20.186], [6.842, 6.888, 24.274], [3.904, 5.301, 20.025], [6.48, 0.01, 18.899], [7.99, 8.642, 23.845], [3.537, 1.466, 20.228], [10.35, -0.102, 20.675], [2.708, -0.288, 20.028], [2.739, 5.14, 23.845], [6.516, 8.639, 22.459], [2.738, 1.641, 23.853], [9.277, 3.392, 24.222], [4.89, 3.186, 16.853], [1.585, -0.11, 24.277], [7.461, 6.898, 16.99], [1.232, 6.437, 16.826], [10.19, 5.252, 18.592], [10.403, 3.49, 16.709], [9.276, -0.111, 24.223], [10.477, 6.81, 20.651], [9.98, 7.018, 15.542], [9.062, 5.3, 20.226], [6.834, -0.11, 24.274], [4.628, 1.288, 18.437], [4.027, -0.107, 24.222], [1.589, 3.394, 24.28], [10.654, 6.893, 22.746], [9.138, 1.482, 20.179], [1.101, 6.763, 18.843], [10.653, 3.389, 22.754], [7.616, 4.865, 18.867], [9.244, 5.143, 22.262], [9.281, 6.894, 24.215], [3.997, 5.138, 22.262], [2.738, 8.645, 23.843], [3.994, 1.645, 22.267], [5.401, 3.386, 22.753], [7.784, 8.943, 18.406], [6.518, 5.136, 22.463], [0.966, 3.3, 18.485], [7.468, 3.213, 16.622], [10.114, 1.645, 18.482], [1.746, 0.159, 14.088], [3.884, 7.568, 14.208], [1.349, 8.253, 15.564], [10.45, 8.851, 13.882], [6.025, 2.054, 15.268], [4.021, 4.37, 11.946], [3.896, 8.711, 13.973], [9.267, 1.642, 16.409], [4.197, 1.05, 15.773], [0.476, 1.782, 12.154], [0.709, 7.259, 15.972], [5.034, 4.046, 12.699], [3.907, 6.426, 14.441], [7.023, 0.313, 16.764], [2.724, 0.564, 13.581], [9.171, 2.409, 14.236], [5.199, 6.89, 20.642], [2.788, 7.184, 19.833], [8.912, 5.08, 16.722], [2.366, 2.314, 17.428], [6.783, 8.45, 14.708], [3.646, 0.977, 13.011]]}, "run_times": ["melt and quench of 2 cells with the learned potential PET-MAD, 64 runs (166 atoms): 3,452 to 7,091 s each on 4 vCPUs (AMD EPYC).", "r²SCAN relaxation in VASP, 126 runs (166 atoms): 1,033 to 8,499 s each on 16 vCPUs (AMD EPYC, Intel Xeon).", "HSE06 single point in VASP, 4 runs (166 atoms): 1,476 to 3,916 s each on 16 vCPUs (AMD EPYC)."]}